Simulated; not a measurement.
{"formula": "C4H4N2O2", "space_group": "Pbca", "property": "effective masses", "method": {"name": "r²SCAN+rVV10 without spin–orbit coupling or phonons, as the bare bands' conductivity masses, averaged over each edge's carriers at 300 K", "program": "The DFT code and BoltzTraP2 26.3.1"}, "notes": ["A carrier's mass is the harmonic mean over directions.", "The distance to the next band is the least at one k-point, among the states within 0.1 eV of the edge.", "The remaining notes are on the crystal's structure and ground state.", "In a crystal of molecules, the gap in r²SCAN+rVV10 was typically 35 to 45% narrower than by G₀W₀ in our tests."], "caution": "Some of these results are doubtful; see the notes after them.", "values": {"electron_mass_mₑ": 2.4, "electron_masses_by_direction_mₑ": {"along c": 2.0, "along b": 2.2, "along a": 3.6}, "electron_density_of_states_mass_mₑ": 2.4, "effective_density_of_conduction_states_at_300_K_per_cm3": 9.6e+19, "conduction_bottom_at": "Γ", "distance_to_the_next_conduction_band_eV": 0.14, "hole_mass_mₑ": 3.9, "hole_masses_by_direction_mₑ": {"along a": 2.5, "along c": 3.0, "along b": 31}, "hole_density_of_states_mass_mₑ": 5.3, "effective_density_of_valence_states_at_300_K_per_cm3": 3e+20, "valence_top_at": "Γ", "distance_to_the_next_valence_band_eV": 0.0}, "structure": {"cell": {"a": 6.164, "b": 10.707, "c": 6.981}, "sites": [["C", "8c", 0.0984, 0.0119, 0.0671], ["C", "8c", 0.2017, 0.6089, 0.6082], ["H", "8c", 0.0935, 0.1531, 0.2352], ["H", "8c", 0.2186, 0.0681, 0.9901], ["O", "8c", 0.0317, 0.0687, 0.2373], ["N", "8c", 0.2207, 0.2034, 0.6464]], "relaxed_in": "r²SCAN+rVV10", "starting_structure": "a measured one from the Crystallography Open Database"}, "ground_state": {"method": "r²SCAN+rVV10", "program": "dft", "energy_above_hull_meV_per_atom": 373, "magnetic_order": "none"}, "notes_on_the_results": {"notes": ["The remaining notes are on the crystal's structure and ground state.", "Its volume ends 6% smaller than in the measured structure from which it began. The calculation leaves out thermal and zero-point expansion.", "Another structure of this formula, a measured one (COD 2233232) in space group Pna2_1, made of separate C₄H₄O₂N₂ molecules whose atoms are bonded differently, lies 225 meV per atom below the crystal."], "on_the_method": {"known_error": "We have no test on crystals of molecules or on bands as narrow as its holes', whose masses depend strongly on the functional, and whose real carriers often hop as small polarons."}}, "run_times": {"this_property": ["r²SCAN+rVV10 single point with band energies, 6 runs (48 atoms, 24 k-points): from 10 s (bands at 171 k-points) to 24 s (bands at 320 k-points) on 16 vCPUs, summing to 1.9 min.", "BoltzTraP2, band interpolation and Boltzmann transport (48 atoms, 8 bands, 410 irreducible k-points): 10 s on 4 vCPUs (AMD EPYC).", "Together these used 31 vCPU-minutes."]}}